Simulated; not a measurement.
{"step": "Ti(NH3)Br4* → Ti(NH2)Br4* + H*", "face": "TiN(100)", "about": "Part of a network of reactions for the thermal atomic layer deposition of TiN on itself. The slab was cut from the crystal at rev-vdW-DF2's lattice (a = 4.230 Å), and is 6.4 Å thick, with its lowest 50% of atoms held and N and Ti outermost. In rev-vdW-DF2 it had the lowest surface energy of 6 endings with the film's own formula, of 6 low-index faces that aren't polar, each in its smallest cell. In rev-vdW-DF2's tests of this slab with Cl, CO and an adatom, a finer k-mesh than the energies' moved an energy of adsorption by up to 0.03 eV (1.4%), a wider cell (where the site was the same) by 0.010 eV (0.5%), and more held layers by 0.12 eV (6.2%), where the percentages are of those energies' mean size. Its low work function can bring the program's warning of density in the vacuum, but 7.5 Å more vacuum moved the energies of NH₃, NH₂ and Br by under 0.001 eV (0.1% of their binding). Vibrations are taken on a rigid slab, so by the reduced mass the stretch of a bond to one of its N, other than H's, can be a quarter or more too low.", "method": "Plane-wave PAW DFT in our DFT code. rev-vdW-DF2 made the structures and vibrations, from starts that learned potentials proposed, and r²SCAN+rVV10, optB88-vdW and RPBE are single points on those structures. optB88-vdW is close kin to rev-vdW-DF2, so their agreement shows little, and RPBE has no dispersion, so it binds large fragments too weakly. A star marks what is adsorbed. Each fragment is alone in its cell on a clean face, where a film that grows is crowded and rough. Energies are electronic, with no zero-point energy unless they say so. The slab is Ti48N48, with its lowest 48 atoms held, in a cell of 1.07 nm² by 25 Å, with a dipole correction. Its k-mesh is 2×2 shifted for structures and 3×3 for energies, which are extrapolated from a Gaussian smearing of 0.2 eV. Each energy had a search for lower electronic states. rev-vdW-DF2's also tested for a magnet, and the other methods have spin only where it found one. Wavenumbers are with the slab held still, so by the reduced mass the stretch of a bond to one of its atoms is too low, by up to about half where that atom is much the lighter. Reactants and products are each at their lowest found, and apart, from runs that aren't among those timed here. Atoms count as bonded within 1.22 times the sum of their covalent radii plus 0.1 Å, and hollows of different stacking aren't told apart.", "search": "The learned potential PET-MAD began 18 scans and 40 guesses with the bonds half made, and refined the lowest, which it also tried at 24 other places. Another learned potential climbed from 32 copies of the lowest tops. DFT tried 2 of the lowest paths, and a lower one may exist. Moves between sites and conformers are taken to be faster than the step. One calculator jumped between all these structures, which is the likely cause of any warning on its trajectory's energy.", "known_errors": ["Against 15 barriers of small molecules on Ru, Rh, Ir and NiAl, derived from measurements (three are those of functionals that match molecular beams, one of them RPBE), the mean absolute error was 0.41 eV (46% of the mean size) in rev-vdW-DF2, 0.50 (55%) in r²SCAN+rVV10, 0.35 (39%) in optB88-vdW and 0.16 (18%) in RPBE. On average rev-vdW-DF2 put the 7 from the gas 0.56 eV (77%) too low, the 5 splittings on the surface 0.29 eV (31%) too low and the 3 recombinations 0.28 eV (22%) too high. In rev-vdW-DF2, 29 differences between them of over 0.2 eV (0.87 on average) were 58% off, and 86% had the right sign. So rev-vdW-DF2 missed our pass mark (0.2 eV and 25%, with differences under 50% off and 85% right in sign). RPBE met it. Trends between faces are barely tested. No measured case had a halogen, a precursor or a large ligand, or was on Mo or a silicide.", "In all 26 whole reactions that were checked against tabulated enthalpies (of metal halides, carbonyls and RuO₄), all four methods put the way from the gaseous precursor to the film too far uphill, by a mean 1.6 to 1.9 eV a molecule (47% to 57% of the mean size). Their spread doesn't show this error, and how it's shared among the steps is unknown.", "A random 162 steps were searched again on PET-MAD alone, about three times as hard and from another seed. In rev-vdW-DF2 its top was over 0.1 eV lower (about 14% of a typical barrier) in 24, and that much higher in 11. Only 10 of the lower ones were converged saddles that lead to the products, and those were at most 0.5 eV lower.", "As a test of the program alone, VASP made r²SCAN+rVV10 single points on the same structures for 1099 steps of smaller fragments without spin. Its barriers differed from our DFT code's by a mean 0.004 eV (0.6% of their mean size), and by at most 0.03."], "outcome": "The top is a saddle that was converged on DFT's forces, with a negative curvature along its mode. DFT relaxations from its two sides gave the structures before and after it. Those could stop at 0.05 eV/Å, so either may be a shelf and no true minimum.", "top_above_the_reactants_eV": {"rev-vdW-DF2": 1.64, "r²SCAN+rVV10": 1.79, "optB88-vdW": 1.7, "RPBE": 1.72, "range": "0.15 eV, 9% of their mean size (0.15 eV without RPBE)"}, "reaction_energy_eV": {"rev-vdW-DF2": 0.85, "r²SCAN+rVV10": 0.75, "optB88-vdW": 0.75, "RPBE": 0.8, "range": "0.10 eV, 13% of their mean size (0.10 eV without RPBE)", "signs": "agree"}, "rates": {"about": "By transition-state theory, at kT/h over the highest in free energy of the top and the two sides, with no tunnelling, diffusion or count of equivalent paths. Where two fragments meet, a constant is per site, and is to be multiplied by both coverages. The adsorbate's atoms vibrate harmonically on a rigid slab, with imaginary modes and those under 50 cm⁻¹ raised to that, which understates the entropy of what is loosely bound.", "°C": [200, 300, 400], "forward": {"rev-vdW-DF2_zero_point_change_to_the_top_eV": -0.16, "rev-vdW-DF2_prefactor_over_the_top_at_300_°C_per_s": "1.0e+12", "log10_rate_constant_per_s": {"rev-vdW-DF2": [-3.8, -1.1, 0.9], "r²SCAN+rVV10": [-5.4, -2.3, -0.2], "optB88-vdW": [-4.5, -1.6, 0.4], "RPBE": [-4.7, -1.8, 0.3], "range": [1.6, 1.2, 1.1], "range_without_RPBE": [1.6, 1.2, 1.1]}}, "backward": {"rev-vdW-DF2_zero_point_change_to_the_top_eV": 0.03, "rev-vdW-DF2_prefactor_over_the_top_at_300_°C_per_s": "5.1e+12", "log10_rate_constant_per_s": {"rev-vdW-DF2": [4.0, 5.5, 6.6], "r²SCAN+rVV10": [1.4, 3.3, 4.7], "optB88-vdW": [2.2, 4.1, 5.3], "RPBE": [2.6, 4.4, 5.6], "range": [2.6, 2.2, 1.9], "range_without_RPBE": [2.6, 2.2, 1.9]}}}, "in_rev-vdW-DF2": {"apart": {"Ti(NH3)Br4*": "Ti to 1 N and 4 Ti; Br to 1 Ti (×4)", "Ti(NH2)Br4*": "Ti to 1 N and 4 Ti; Br to 1 Ti (×3); N to 1 Ti", "H*": "H to 1 Ti"}, "along_the_path": {"before": {"eV_against_the_top_on_the_structures_mesh": -0.62, "parting_N6–H9_Å": 1.04, "bonded": "Ti to 1 N and 4 Ti; Br to 1 Ti (×3); N to 1 Ti"}, "top": {"eV_against_the_top_on_the_structures_mesh": 0.0, "parting_N6–H9_Å": 1.4, "bonded": "Ti to 1 N and 4 Ti; Br to 1 Ti (×3); N to 1 Ti; H to 1 N and 1 Ti"}, "after": {"eV_against_the_top_on_the_structures_mesh": -0.43, "parting_N6–H9_Å": 2.19, "bonded": "Ti to 1 N and 4 Ti; Br to 1 Ti (×3); N to 1 Ti; H to 1 N"}}, "at_the_top": {"bonds_to_the_slab_Å": {"Ti1–N(s)": [2.13], "Ti1–Ti(s)": [2.99, 3.16, 3.16, 3.24], "Br2–Ti(s)": [2.62], "Br4–Ti(s)": [2.6], "Br5–Ti(s)": [2.6], "N6–Ti(s)": [2.2], "H9–N(s)": [1.32], "H9–Ti(s)": [1.98]}, "own_bonds_Å": {"Ti1–Br2": 2.59, "Ti1–Br3": 2.52, "Ti1–Br4": 2.57, "Ti1–Br5": 2.57, "Ti1–N6": 2.29, "N6–H7": 1.03, "N6–H8": 1.03}, "bader_charge_e": -0.71, "bader_charges_e": {"Ti1": 1.7, "Br2": -0.59, "Br3": -0.58, "Br4": -0.58, "Br5": -0.58, "N6": -1.25, "H7": 0.38, "H8": 0.38, "H9": 0.41}, "work_function_eV": {"clean": 3.17, "with_it": 5.11}, "d_band_centre_of_the_bonded_atoms_when_clean_eV": 0.79, "largest_move_of_a_slab_atom_Å": 0.17, "wavenumbers_cm-1": "1418i 50 52 52 60 85 105 115 120 136 147 153 160 161 214 248 270 383 445 518 686 795 1264 1462 1521 3337 3413", "structure_Å": "Ti1 0.00 0.00 2.26; Br2 0.50 -2.51 2.62; Br3 -0.09 0.45 4.74; Br4 2.51 0.48 2.54; Br5 -2.50 -0.52 2.54; N6 -0.45 2.24 2.09; H7 -1.29 2.25 2.68; H8 0.33 2.57 2.68; H9 -0.66 3.31 1.22; Ti(s) -0.36 1.84 -0.07; Ti(s) 2.17 0.23 -0.02; Ti(s) -2.09 -0.62 -0.02; Ti(s) 0.45 -2.29 0.01; N(s) 0.04 -0.20 0.14; N(s) -0.79 3.97 0.09"}}, "run_times": ["a search for a fragment's poses with the learned potential PET-MAD (105 atoms): 713 s on 16 vCPUs (Intel Xeon).", "a search for a step's saddles with the learned potential PET-MAD (105 atoms): 1,563 s on 16 vCPUs (AMD EPYC).", "rev-vdW-DF2 search for a saddle and its ends in our DFT code, with the learned potential PET-MAD choosing the steps (105 atoms): 588 s on 16 vCPUs (AMD EPYC).", "rev-vdW-DF2 relaxation of a slab in our DFT code (96 atoms): 72 s on 16 vCPUs (Intel Xeon).", "rev-vdW-DF2 single point on a slab in our DFT code, with a search for lower electronic states, 3 runs (96 to 105 atoms): 53 to 388 s each on 16 vCPUs (AMD EPYC, Intel Xeon).", "r²SCAN+rVV10 single point on a slab in our DFT code, with a search for lower electronic states, 2 runs (96 to 105 atoms): 141 to 215 s each on 16 vCPUs (AMD EPYC, Intel Xeon).", "optB88-vdW single point on a slab in our DFT code, with a search for lower electronic states, 2 runs (96 to 105 atoms): 53 to 197 s each on 16 vCPUs (AMD EPYC, Intel Xeon).", "RPBE single point on a slab in our DFT code, with a search for lower electronic states, 2 runs (96 to 105 atoms): 49 to 125 s each on 16 vCPUs (AMD EPYC, Intel Xeon).", "searches for saddles and their ends with a learned potential, and not DFT (105 atoms): 18 s on one shared H100.", "rev-vdW-DF2 force constants of an adsorbate by finite differences in our DFT code, 2 runs (105 atoms): 376 to 585 s each on 16 vCPUs (AMD EPYC, Intel Xeon)."]}